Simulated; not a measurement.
{"material": "AlN with Li on 8.33% of the cation sites and Hf on 16.7% of the cation sites, stress-free", "series": ["AlN with 4 Li on cation sites and 8 X on cation sites, in a cell of 48 formula units, stress-free: the element X changes", "AlN with n Li on cation sites and 2n Hf on cation sites, in a cell of 48 formula units, stress-free: the number n changes"], "method": "Plane-wave PAW DFT in our DFT code, with static nuclei, in a neutral periodic cell of 48 formula units, Al36Hf8Li4N48. Structures were searched with the learned potential PET-MAD, which also proposed the steps, and relaxed on r²SCAN+rVV10's forces at the k-point (¼, ¼, ¼). Values in r²SCAN, PBEsol and LDA are each relaxed again in that functional, on its own lattice, and HSE06's are single points on the r²SCAN+rVV10 structures. Energies, gaps and charges are taken on four k-points that include Γ, after a search for lower electronic states, which also tries spin in the main method, and in the others if the gap is narrow. A gap is between the last filled and the first empty level there, a defect's included. The smooth cutoff is centred at 570 eV, or 510 eV in HSE06. The cell's size and c/a are free, and it keeps its hexagonal shape. The cations are in one fixed quasi-random arrangement. Coordinations are Hoppe's effective ones, with their weighted bond lengths. The dopants' and vacancies' sites aren't searched again in the reversed state, so it can differ in energy. Uniform reversal is a climbing elastic band on which the columns of atoms along c are held in step. The atoms are otherwise free. A barrier is its top over the starting state. That top wasn't tested for a second unstable direction, so a lower way may lie beside it. The polarisation is half the charge that a reversal moves along c, by Berry phases. Those phases, and the images' and the reversed state's energies, are at (¼, ¼, ¼). The steepest slope is the field along c at which the band's own path would run downhill throughout. Nothing is relaxed in a field, so it only estimates the intrinsic coercive field. Real films switch by nuclei and moving walls, at lower fields. The free path holds no atoms, and its barrier depends on the cell's size. It was searched with PET-MAD, on which its way between the saddles rests. The other methods have only the saddle that is highest in the main one.", "known_errors": ["The checks against measurements give mean differences, for r²SCAN+rVV10 unless another method is named. Our marks were set beforehand. A value's is in brackets, and changes between compositions or stresses have to be within 50% of their size, with 80% going the right way.", "The polarisation, against the remanent one of AlScN, AlBN, AlYN, AlGdN, GaScN and ZnMgO films: 7% off on 15 values (mark 10%); the changes are 37% off; 6 of 6 go the right way. This met our marks.", "The steepest slope of a uniform reversal's energy against its polarisation, in stress-free cells, against alloy films' coercive fields: 4.0 times as large on 9 values (mark 50%). This missed our marks. In clamped AlScN it's 6 times. Films switch by nuclei and moving walls.", "That slope's relative changes, against those of coercive fields: the changes are 39% off; 12 of 14 go the right way. This met our marks.", "Barriers have no measured values. Other dopants weren't checked, nor the effects of vacancies.", "VASP's r²SCAN+rVV10 differs by 1% on 6 barriers (of 228 meV per formula unit on average).", "In undoped crystals, on 24 barriers (of 409 meV per formula unit on average), the differences from the RPA are 3% for r²SCAN+rVV10, 4% for r²SCAN, 8% for PBEsol, 4% for LDA and 2% for HSE06.", "The free path is searched twice, the second time harder, and the lower sound one is kept. ", "Our DFT code warns that the Berry phases' mesh is coarse, but 2×2×4 k-points changed 7 polarisations by 0.2% at most.", "Another quasi-random arrangement of the dopants changed 12 uniform barriers by 4% on average, and 19 meV per formula unit at most."], "starting_state": {"r²SCAN+rVV10": {"a_A": 3.208, "c_A": 4.992, "c_over_a": 1.556, "mean_u": 0.3887, "least_and_most_buckling_of_a_column_A": [0.36, 0.7], "volume_per_cation_site_A3": 22.24, "by_element": {"Al": {"coordination": 3.9, "bond_A": 1.896, "bader_charge_e": 2.5}, "Hf": {"coordination": 4.0, "bond_A": 2.04, "bader_charge_e": 2.33}, "Li": {"coordination": 3.8, "bond_A": 2.073, "bader_charge_e": 0.88}, "N": {"coordination": 3.8, "bond_A": 1.924, "bader_charge_e": -2.33}}}, "gap_eV": {"r²SCAN+rVV10": 1.97, "HSE06": 2.7}}, "uniform_reversal": {"by the layered hexagonal structure": {"motion": "Each buckled layer flattens, and buckles the other way.", "barrier_meV_per_formula_unit": {"r²SCAN+rVV10": 104.3, "r²SCAN": 113.4, "PBEsol": 75.8, "LDA": 71.6, "HSE06": 101.6}, "polarisation_uC_per_cm2": {"r²SCAN+rVV10": 119.7, "r²SCAN": 120.1, "PBEsol": 118.2, "LDA": 119.2}, "steepest_slope_as_a_field_there_and_back_MV_per_cm": {"r²SCAN+rVV10": [13.9, 15.4], "r²SCAN": [14.9, 16.1], "PBEsol": [10.8, 12.0], "LDA": [10.5, 11.8]}, "reversed_state's_energy_meV_per_formula_unit": {"r²SCAN+rVV10": 3.2, "r²SCAN": 3.4, "PBEsol": 2.6, "LDA": 2.4}, "r²SCAN+rVV10": {"anions'_mean_travel_against_the_cations_A": 1.103, "effective_charge_of_an_anion_over_that_travel_e": -3.01, "images": {"charge_switched_uC_per_cm2": [0.0, 7.9, 19.9, 37.2, 60.8, 90.8, 122.0, 156.2, 183.1, 204.2, 219.8, 230.8, 239.4], "energy_meV_per_formula_unit": [0.0, 7.3, 29.3, 60.7, 90.1, 102.4, 99.2, 104.0, 93.2, 65.4, 33.9, 11.7, 3.2], "largest_force_left_eV_per_A": 0.08}}, "top": {"r²SCAN+rVV10": {"a_A": 3.362, "c_A": 4.332, "c_over_a": 1.289, "mean_u": 0.531, "least_and_most_buckling_of_a_column_A": [-0.16, -0.08], "volume_per_cation_site_A3": 21.21, "by_element": {"Al": {"coordination": 4.3, "bond_A": 1.938, "bader_charge_e": 2.51}, "Hf": {"coordination": 4.7, "bond_A": 2.076, "bader_charge_e": 2.35}, "Li": {"coordination": 4.3, "bond_A": 2.082, "bader_charge_e": 0.88}, "N": {"coordination": 4.2, "bond_A": 1.967, "bader_charge_e": -2.35}}}, "gap_eV": {"r²SCAN+rVV10": 1.93, "HSE06": 2.66}}}}, "lowest_free_path_found": {"search": "PET-MAD relaxed 10 paths, towards 1 reversed state. The one that was kept, by its r²SCAN+rVV10 top, began as the route by the layered hexagonal structure, taken by single columns. It has 21 high summits in PET-MAD, of which r²SCAN+rVV10 refined 1.", "barrier_meV_per_formula_unit": {"r²SCAN+rVV10": 67.4, "r²SCAN": 65.0, "PBEsol": 64.6, "LDA": 66.6, "HSE06": 63.1}, "r²SCAN+rVV10": {"barrier_eV_per_cell": 3.24, "barrier_over_the_lowest_uniform_one": 0.65, "columns_at_the_top": {"under a fifth of the way": 7, "on their way": 1, "over four fifths of the way": 16}}, "top": {"r²SCAN+rVV10": {"a_A": 3.226, "c_A": 4.993, "c_over_a": 1.548, "mean_u": 0.5389, "least_and_most_buckling_of_a_column_A": [-0.69, 0.63], "volume_per_cation_site_A3": 22.5, "by_element": {"Al": {"coordination": 3.9, "bond_A": 1.892, "bader_charge_e": 2.5}, "Hf": {"coordination": 4.0, "bond_A": 2.046, "bader_charge_e": 2.34}, "Li": {"coordination": 3.7, "bond_A": 2.054, "bader_charge_e": 0.88}, "N": {"coordination": 3.8, "bond_A": 1.921, "bader_charge_e": -2.34}}}, "gap_eV": {"r²SCAN+rVV10": 1.57, "HSE06": 2.35}}}, "changes": {"from": "AlN, stress-free", "the barrier to uniform reversal by the layered hexagonal structure, in meV per formula unit": {"r²SCAN+rVV10": -121.9, "r²SCAN": -121.4, "PBEsol": -118.7, "LDA": -122.5, "HSE06": -122.0, "methods_agree_on_the_sign": "yes"}, "the barrier on the lowest free path found, in meV per formula unit": {"r²SCAN+rVV10": -27.6, "r²SCAN": -26.4, "PBEsol": -27.9, "LDA": -29.4, "HSE06": -28.9, "methods_agree_on_the_sign": "yes"}, "the polarisation that reverses by the layered hexagonal structure, in μC/cm²": {"r²SCAN+rVV10": -15.3, "r²SCAN": -14.6, "PBEsol": -15.6, "LDA": -16.8, "methods_agree_on_the_sign": "yes"}}, "r²SCAN+rVV10_structure_at_the_top_by_the_layered_hexagonal_structure": {"cell_A": [[10.087, 0.0, 0.0], [0.0, 11.647, 0.0], [0.0, 0.0, 8.665]], "fractional_positions": {"Al": "0.9962 0.0024 0.9642; 0.1565 0.2532 0.9464; 0.0014 0.1644 0.2172; 0.1643 0.4119 0.2071; 0.9937 0.0016 0.4624; 0.1589 0.2537 0.4804; 0.9983 0.1635 0.7100; 0.1587 0.4160 0.7186; 0.9986 0.4988 0.9517; 0.0005 0.6680 0.2251; 0.1577 0.9175 0.2234; 0.9983 0.5030 0.4752; 0.1655 0.7494 0.4581; 0.9933 0.6712 0.7042; 0.1547 0.9120 0.7059; 0.3223 0.1766 0.2290; 0.4996 0.4178 0.2122; 0.5031 0.2510 0.4605; 0.3279 0.5022 0.9623; 0.5038 0.7386 0.9870; 0.5006 0.9136 0.2206; 0.5040 0.7440 0.4395; 0.5045 0.9042 0.7094; 0.8399 0.2493 0.9506; 0.6730 0.1630 0.2327; 0.6719 0.9946 0.4593; 0.8364 0.2475 0.4759; 0.6715 0.1617 0.6979; 0.8340 0.4193 0.7092; 0.6732 0.5096 0.9767; 0.8340 0.7423 0.9808; 0.8415 0.9110 0.2245; 0.6702 0.5101 0.4503; 0.8272 0.7445 0.4472; 0.6707 0.6749 0.7263; 0.8388 0.9088 0.7038", "Hf": "0.1680 0.7422 0.9706; 0.3268 0.0053 0.9594; 0.5023 0.2483 0.9720; 0.3339 0.0046 0.4742; 0.5088 0.4212 0.7172; 0.3265 0.5080 0.4623; 0.6759 0.9939 0.9696; 0.8387 0.4127 0.2197", "Li": "0.3283 0.1793 0.7054; 0.3360 0.6726 0.2146; 0.3403 0.6779 0.7162; 0.6678 0.6729 0.2050", "N": "0.9980 0.0037 0.2317; 0.1555 0.2519 0.2393; 0.9972 0.1633 0.4830; 0.1526 0.4163 0.4860; 0.9956 0.0003 0.7290; 0.1492 0.2544 0.7230; 0.9974 0.1665 0.9778; 0.1594 0.4158 0.9738; 0.0109 0.5034 0.2372; 0.1528 0.7593 0.2315; 0.9962 0.6653 0.4759; 0.1540 0.9176 0.4758; 0.9956 0.5030 0.7240; 0.1475 0.7564 0.7264; 0.9924 0.6538 0.9867; 0.1544 0.9234 0.9855; 0.3296 0.0041 0.2296; 0.5054 0.2482 0.2311; 0.3332 0.1820 0.4650; 0.5133 0.4165 0.4751; 0.3306 0.9848 0.7232; 0.5167 0.2450 0.7291; 0.3173 0.1795 0.9954; 0.5039 0.4233 0.9810; 0.3309 0.4775 0.2255; 0.5038 0.7600 0.2191; 0.3326 0.6786 0.4742; 0.5107 0.9141 0.4757; 0.3246 0.4874 0.7317; 0.5146 0.7546 0.7448; 0.3391 0.6581 0.9796; 0.4981 0.9160 0.9852; 0.6707 0.9987 0.2330; 0.8367 0.2383 0.2403; 0.6674 0.1631 0.4729; 0.8315 0.4167 0.4819; 0.6727 0.9988 0.7235; 0.8314 0.2486 0.7200; 0.6839 0.1689 0.9902; 0.8381 0.4112 0.9747; 0.6620 0.4928 0.2235; 0.8439 0.7526 0.2273; 0.6674 0.6662 0.4909; 0.8342 0.9137 0.4745; 0.6826 0.5068 0.7386; 0.8374 0.7524 0.7362; 0.6731 0.6661 0.9704; 0.8474 0.9084 0.9864"}}, "run_times": ["one route's r²SCAN+rVV10 relaxations and elastic bands in our DFT code, with starts and steps from PET-MAD (96 atoms): 826 s on 8 vCPUs (AMD EPYC 9755).", "a search for paths with PET-MAD, and its r²SCAN+rVV10 saddles in our DFT code, 2 runs (96 atoms): 2,948 to 4,629 s each on 16 vCPUs (AMD EPYC 9755, Intel Xeon 6975P-C).", "r²SCAN+rVV10 single points in our DFT code, with a search for lower electronic states and Bader charges (96 atoms): 1,020 s on 8 vCPUs (AMD EPYC 9755).", "the phases, bands and saddle relaxed again in r²SCAN, in our DFT code, with steps from PET-MAD (96 atoms): 595 s on 8 vCPUs (AMD EPYC 9755).", "r²SCAN single points in our DFT code, with a search for lower electronic states (96 atoms): 412 s on 8 vCPUs (AMD EPYC 9755).", "the phases, bands and saddle relaxed again in PBEsol, in our DFT code, with steps from PET-MAD (96 atoms): 415 s on 8 vCPUs (AMD EPYC 9755).", "PBEsol single points in our DFT code, with a search for lower electronic states (96 atoms): 263 s on 8 vCPUs (AMD EPYC 9755).", "the phases, bands and saddle relaxed again in LDA, in our DFT code, with steps from PET-MAD (96 atoms): 485 s on 8 vCPUs (AMD EPYC 9755).", "LDA single points in our DFT code, with a search for lower electronic states (96 atoms): 206 s on 8 vCPUs (AMD EPYC 9755).", "HSE06 single points in our DFT code, with a search for lower electronic states (96 atoms): 54 s on one H100.", "r²SCAN+rVV10 single points in our DFT code, with a search for lower electronic states and Berry phases (96 atoms): 510 s on 8 vCPUs (AMD EPYC 9755).", "r²SCAN single points in our DFT code, with a search for lower electronic states and Berry phases (96 atoms): 483 s on 8 vCPUs (AMD EPYC 9755).", "PBEsol single points in our DFT code, with a search for lower electronic states and Berry phases (96 atoms): 175 s on 8 vCPUs (AMD EPYC 9755).", "LDA single points in our DFT code, with a search for lower electronic states and Berry phases (96 atoms): 107 s on 8 vCPUs (AMD EPYC 9755)."]}